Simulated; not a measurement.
{"material": "amorphous SiO₂/largely crystalline HfO₂ with an oxide layer of 75% W and 25% Nb", "family": "dipole layers between amorphous silica and largely crystalline hafnia", "design": {"dopant": "W", "codopant": "Nb", "share": 25}, "added_cations_1e14_per_cm2": {"Nb": 1.81, "W": 5.44}, "method": "Learned potentials made this structure. NEP89 quenched the two films, and PET-MAD relaxed them, and then, with every mass set to 25 u, melted the middle of the stack at 5000 K, held it at 3200 K for 4.5 ps, cooled it to 1400 K in 9 ps and then to 100 K, and relaxed it. r²SCAN at 500 eV (PAW, Γ point, dipole correction) then relaxed it for up to 12 steps, towards 0.12 eV/Å. Atoms tagged 0 stayed where the potentials put them, and those tagged 2 moved as one body. The undoped stacks' and crystalline oxides' values were calculated beforehand in the DFT code, with the same PAW files. A threshold shift is the vacuum step of a blank, which is the same stack with a layer of HfO₂, less this stack's.", "check_against_measurements": "This method missed its check: for six elements, differences between mean shifts were 0.32 V off, where 0.25 was allowed and predicting no change gives 0.44. That supports a large change's direction, and not its size. The other quantities are unchecked. No measured shift was compared for Nb. No measured shift was compared for W.", "limits": "There is no silicon channel, gate metal or fixed charge, and the layer was put at the interface by hand. The potentials have no explicit long-range electrostatics. PET-MAD's energies favour large dipoles more than r²SCAN's do, so it probably exaggerates differences between layers. The slab's free faces can set its gap. The melt's height is fixed by an assumed volume for each oxide, which the added thickness mostly repeats.", "note": "This is one small glass. Its step scatters from glass to glass by 0.6 to 1.2 V, depending on the layer, so only the mean of many is a prediction. A state's shares are as the DFT code divides it among the atoms, and another division would give other shares.", "zero_of_the_shifts": "The blank only adds HfO₂ to HfO₂, which should shift nothing, yet its vacuum step lies 0.26 ± 0.05 V from that of the stack with no layer, for an unknown cause. So the zero of these shifts is unsure by about that much, and those from the blank were mostly more negative than the measured ones. This layer's mean shift is negative from the blank and positive from the stack with no layer, so the calculation doesn't show which way it moves a threshold.", "threshold_shift_of_all_cells_V": {"mean": -0.154, "standard_error": 0.077, "cells": 127, "mean_from_the_stack_with_no_layer": 0.11}, "r2SCAN": {"vacuum_step_hafnia_less_silica_eV": -1.286, "slab_gap_eV": 3.256, "highest_filled_state_shares": {"O": 0.94, "Si": 0.0, "Hf": 0.06, "W": 0.0, "Nb": 0.0}, "lowest_empty_state_shares": {"O": 0.38, "Si": 0.0, "Hf": 0.03, "W": 0.51, "Nb": 0.08}, "threshold_shift_V": -0.258, "largest_force_left_eV_per_angstrom": 0.079, "dopants": {"Nb": {"effective_coordination_number": 5.11, "oxygen_bond_angstrom": 1.947, "share_of_its_oxygens_on_Si": 0.33, "share_of_its_oxygens_on_Hf": 0.44}, "W": {"effective_coordination_number": 4.65, "oxygen_bond_angstrom": 1.84, "share_of_its_oxygens_on_Si": 0.18, "share_of_its_oxygens_on_Hf": 0.54}}, "Si_O_Si_bridges": 44, "oxygens_on_one_Si": 8, "O_O_bonds": 0}, "structure_from_the_learned_potentials": {"cell_angstrom": [10.5, 10.5, 31.0], "elements": "O Si Si Si O O O Si O O O O O O O Si O O Si Si O O Si O O Si O O Si O Si O Si O Si O O O Si O O O O O Si Si O O O Si O O O O Si O O Si O O O O O Si O Si O Si Si Si O O O O O Hf O Hf O O Hf Hf Hf Hf Hf O O O Hf O O O O Hf O Hf O O O O O O O O O O O O O Hf O Hf Hf O Hf Hf O O O O Hf Hf O O O Hf O O Hf O Hf Hf Hf O O O Hf O O O O Hf O O W O O O O O O O W O Nb O O O O W W O O O W O O W O Nb O O O O O", "tags": "1110101001101010110001001000111010000111111011110110101010000101001110101111211111112121212222212212122212221221222111112111222111222211221221211111111111111111111111111111111", "positions_angstrom": [[1.238, 7.962, 13.387], [6.111, 9.176, 10.66], [2.24, 8.152, 12.124], [6.634, 8.382, 7.748], [3.372, 0.95, 18.758], [3.826, 2.789, 9.063], [8.398, 3.428, 13.814], [9.465, 2.589, 8.516], [0.504, 2.255, 8.052], [1.143, 5.143, 21.636], [1.365, 8.171, 10.712], [0.215, 10.23, 8.01], [7.267, 9.034, 11.777], [9.564, 5.928, 6.329], [5.276, 0.009, 10.997], [0.152, 10.073, 6.374], [10.42, 3.769, 12.018], [7.789, 3.897, 11.35], [8.408, 1.641, 6.079], [4.251, 2.934, 7.524], [5.741, 6.997, 7.75], [6.018, 9.256, 15.209], [5.97, 5.375, 7.671], [7.142, 5.053, 6.607], [5.123, 7.943, 10.871], [5.689, 0.572, 6.341], [8.088, 7.968, 7.205], [10.138, 7.206, 8.639], [9.932, 1.033, 10.872], [1.785, 4.872, 13.341], [6.365, 4.417, 10.736], [8.391, 1.663, 7.714], [3.738, 2.893, 10.677], [6.766, 9.087, 9.19], [2.854, 0.858, 6.387], [1.548, 0.157, 5.715], [4.211, 0.313, 5.671], [0.969, 0.941, 10.26], [0.17, 7.158, 10.193], [5.578, 7.328, 13.549], [5.263, 3.274, 11.051], [9.34, 1.57, 12.296], [2.538, 3.922, 11.065], [4.683, 4.481, 7.224], [8.85, 8.956, 11.577], [6.494, 7.742, 14.841], [4.789, 0.493, 13.586], [9.244, 2.234, 10.029], [3.076, 2.492, 6.462], [8.94, 3.193, 12.293], [0.77, 5.743, 10.711], [6.43, 4.784, 9.107], [9.301, 7.513, 11.001], [9.149, 4.119, 8.12], [4.954, 6.922, 12.117], [2.651, 0.53, 7.997], [3.317, 6.898, 12.215], [9.586, 7.378, 7.106], [9.504, 0.503, 5.681], [8.792, 3.213, 5.68], [6.974, 1.133, 5.491], [3.383, 1.59, 11.567], [6.045, 9.573, 6.836], [4.119, 0.267, 12.124], [5.433, 1.809, 7.378], [8.686, 4.574, 6.626], [9.305, 10.101, 10.544], [5.456, 0.263, 15.051], [1.257, 4.616, 11.765], [1.196, 0.878, 8.631], [6.66, 1.361, 15.279], [10.424, 8.464, 6.208], [9.566, 9.212, 12.992], [4.754, 6.362, 18.004], [1.873, 10.312, 21.107], [10.2, 4.129, 18.008], [10.178, 1.284, 23.694], [2.93, 4.452, 21.451], [9.713, 8.537, 19.64], [6.801, 5.502, 19.173], [5.148, 6.55, 19.992], [9.909, 4.297, 21.354], [10.384, 9.297, 21.391], [6.375, 9.301, 21.44], [6.678, 5.063, 25.083], [1.836, 2.541, 21.864], [4.93, 9.015, 25.447], [8.16, 5.33, 21.429], [4.93, 7.647, 23.977], [3.476, 8.569, 19.299], [3.174, 3.812, 23.497], [6.678, 6.53, 23.688], [10.182, 3.812, 23.5], [10.178, 5.061, 25.086], [3.176, 1.283, 23.692], [6.596, 3.8, 21.363], [4.925, 3.765, 25.447], [1.431, 9.011, 25.449], [6.626, 7.968, 19.98], [10.177, 6.531, 23.692], [4.882, 7.759, 21.827], [1.43, 3.764, 25.459], [1.427, 0.954, 25.509], [8.428, 0.958, 25.508], [9.281, 9.819, 16.569], [8.424, 6.209, 25.506], [6.685, 3.81, 23.5], [4.929, 0.956, 25.501], [4.886, 2.497, 21.85], [4.929, 2.397, 23.976], [6.686, 9.06, 23.494], [3.009, 3.017, 17.892], [1.427, 7.646, 23.974], [1.427, 6.208, 25.507], [8.429, 7.648, 23.975], [2.746, 6.752, 18.045], [1.85, 4.723, 18.014], [9.852, 5.487, 19.449], [8.511, 8.13, 21.791], [1.329, 7.894, 21.864], [10.178, 10.308, 25.08], [3.256, 1.381, 20.949], [5.643, 9.59, 18.1], [5.036, 5.079, 21.35], [3.18, 6.532, 23.692], [6.68, 10.311, 25.079], [10.18, 9.06, 23.493], [4.555, 10.26, 21.299], [8.396, 6.884, 19.961], [7.077, 2.749, 19.753], [1.427, 2.399, 23.983], [8.43, 2.401, 23.981], [3.177, 10.308, 25.079], [8.433, 3.766, 25.458], [8.427, 2.73, 21.882], [7.275, 0.293, 20.61], [3.177, 5.06, 25.084], [6.682, 1.282, 23.689], [0.657, 10.02, 18.103], [4.93, 6.208, 25.509], [8.432, 9.014, 25.45], [3.074, 8.697, 21.275], [3.177, 9.06, 23.492], [9.772, 0.63, 21.058], [1.788, 4.752, 15.184], [6.274, 4.098, 15.574], [5.78, 5.635, 11.62], [1.121, 0.545, 15.549], [0.892, 7.377, 18.077], [9.32, 2.022, 16.09], [3.104, 6.22, 20.103], [4.826, 3.851, 17.633], [9.986, 8.456, 17.644], [3.247, 8.523, 16.88], [7.722, 2.931, 15.481], [4.322, 0.495, 16.229], [8.552, 7.387, 17.871], [8.913, 1.053, 18.436], [8.177, 4.145, 17.166], [4.007, 9.887, 17.776], [0.059, 0.815, 16.851], [2.61, 6.135, 15.886], [6.335, 6.65, 16.041], [2.718, 3.345, 15.707], [8.509, 1.553, 20.05], [3.197, 3.217, 19.872], [10.461, 7.698, 15.857], [9.948, 7.718, 14.121], [9.885, 3.036, 19.752], [6.189, 5.136, 17.246], [0.178, 4.569, 15.914], [8.084, 7.789, 14.513], [9.867, 6.105, 13.569], [0.927, 2.322, 17.7], [3.058, 9.549, 12.209]]}, "structure_after_r2SCAN": {"cell_angstrom": [10.5, 10.5, 31.0], "elements": "O Si Si Si O O O Si O O O O O O O Si O O Si Si O O Si O O Si O O Si O Si O Si O Si O O O Si O O O O O Si Si O O O Si O O O O Si O O Si O O O O O Si O Si O Si Si Si O O O O O Hf O Hf O O Hf Hf Hf Hf Hf O O O Hf O O O O Hf O Hf O O O O O O O O O O O O O Hf O Hf Hf O Hf Hf O O O O Hf Hf O O O Hf O O Hf O Hf Hf Hf O O O Hf O O O O Hf O O W O O O O O O O W O Nb O O O O W W O O O W O O W O Nb O O O O O", "tags": "1110101001101010110001001000111010000111111011110110101010000101001110101111211111112121212222212212122212221221222111112111222111222211221221211111111111111111111111111111111", "positions_angstrom": [[1.207, 7.984, 13.307], [6.072, 9.204, 10.628], [2.213, 8.189, 12.058], [6.634, 8.382, 7.748], [3.344, 0.966, 18.542], [3.826, 2.789, 9.063], [8.437, 3.538, 13.71], [9.465, 2.589, 8.516], [0.504, 2.255, 8.052], [1.083, 5.201, 21.381], [1.327, 8.245, 10.658], [0.215, 10.23, 8.01], [7.214, 9.106, 11.763], [9.564, 5.928, 6.329], [5.204, 0.032, 10.873], [0.152, 10.073, 6.374], [10.454, 3.768, 11.896], [7.798, 3.928, 11.288], [8.408, 1.641, 6.079], [4.251, 2.934, 7.524], [5.741, 6.997, 7.75], [6.054, 9.295, 15.087], [5.97, 5.375, 7.671], [7.142, 5.053, 6.607], [5.102, 7.956, 10.812], [5.689, 0.572, 6.341], [8.088, 7.968, 7.205], [10.138, 7.206, 8.639], [9.931, 1.044, 10.869], [1.774, 4.911, 13.26], [6.356, 4.423, 10.722], [8.391, 1.663, 7.714], [3.739, 2.927, 10.665], [6.766, 9.087, 9.19], [2.854, 0.858, 6.387], [1.548, 0.157, 5.715], [4.211, 0.313, 5.671], [0.963, 0.934, 10.258], [0.139, 7.212, 10.183], [5.494, 7.369, 13.472], [5.269, 3.27, 11.052], [9.359, 1.601, 12.291], [2.561, 3.994, 10.994], [4.683, 4.481, 7.224], [8.799, 9.015, 11.548], [6.471, 7.769, 14.709], [4.831, 0.516, 13.449], [9.243, 2.25, 10.029], [3.076, 2.492, 6.462], [8.968, 3.227, 12.203], [0.766, 5.811, 10.689], [6.43, 4.784, 9.107], [9.259, 7.569, 10.976], [9.149, 4.119, 8.12], [4.902, 6.93, 12.042], [2.651, 0.53, 7.997], [3.267, 6.918, 12.109], [9.586, 7.378, 7.106], [9.504, 0.503, 5.681], [8.792, 3.213, 5.68], [6.974, 1.133, 5.491], [3.337, 1.63, 11.536], [6.045, 9.573, 6.836], [4.086, 0.296, 12.034], [5.433, 1.809, 7.378], [8.686, 4.574, 6.626], [9.254, 10.146, 10.503], [5.499, 0.298, 14.902], [1.265, 4.656, 11.692], [1.196, 0.878, 8.631], [6.697, 1.392, 15.113], [10.424, 8.464, 6.208], [9.543, 9.266, 12.946], [4.703, 6.347, 17.777], [1.805, 10.375, 20.838], [10.189, 4.152, 17.783], [10.105, 1.354, 23.432], [2.872, 4.516, 21.189], [9.66, 8.572, 19.42], [6.742, 5.519, 18.998], [5.078, 6.608, 19.757], [9.868, 4.326, 21.102], [10.323, 9.37, 21.146], [6.311, 9.356, 21.181], [6.605, 5.133, 24.82], [1.756, 2.606, 21.609], [4.856, 9.085, 25.185], [8.133, 5.384, 21.21], [4.856, 7.717, 23.715], [3.495, 8.567, 19.069], [3.1, 3.883, 23.235], [6.604, 6.601, 23.426], [10.108, 3.882, 23.238], [10.104, 5.132, 24.823], [3.102, 1.354, 23.429], [6.537, 3.868, 21.087], [4.852, 3.836, 25.185], [1.357, 9.082, 25.186], [6.575, 7.996, 19.754], [10.104, 6.602, 23.43], [4.805, 7.822, 21.577], [1.356, 3.835, 25.197], [1.354, 1.025, 25.247], [8.354, 1.028, 25.246], [9.347, 9.809, 16.26], [8.351, 6.28, 25.244], [6.612, 3.881, 23.237], [4.856, 1.026, 25.239], [4.822, 2.575, 21.584], [4.855, 2.467, 23.714], [6.612, 9.13, 23.232], [2.997, 2.996, 17.649], [1.354, 7.717, 23.712], [1.353, 6.278, 25.244], [8.355, 7.719, 23.712], [2.716, 6.804, 17.786], [1.84, 4.742, 17.688], [9.8, 5.511, 19.2], [8.44, 8.197, 21.547], [1.267, 7.964, 21.606], [10.104, 10.379, 24.818], [3.185, 1.442, 20.708], [5.648, 9.614, 17.91], [4.974, 5.145, 21.118], [3.106, 6.602, 23.43], [6.607, 10.382, 24.816], [10.107, 9.131, 23.231], [4.491, 10.326, 21.052], [8.341, 6.925, 19.752], [7.02, 2.791, 19.48], [1.354, 2.47, 23.721], [8.356, 2.471, 23.719], [3.104, 10.378, 24.816], [8.36, 3.836, 25.196], [8.347, 2.78, 21.617], [7.209, 0.343, 20.356], [3.103, 5.131, 24.821], [6.608, 1.353, 23.427], [0.62, 10.053, 17.905], [4.856, 6.279, 25.247], [8.358, 9.085, 25.188], [3.008, 8.77, 21.028], [3.104, 9.13, 23.23], [9.712, 0.694, 20.808], [1.787, 4.781, 15.088], [6.256, 4.131, 15.38], [5.747, 5.644, 11.585], [1.21, 0.586, 15.373], [0.869, 7.429, 17.918], [9.351, 2.041, 15.867], [3.038, 6.238, 19.841], [4.818, 3.834, 17.443], [9.96, 8.486, 17.447], [3.245, 8.582, 16.651], [7.726, 2.98, 15.328], [4.348, 0.556, 16.057], [8.503, 7.447, 17.658], [8.842, 1.045, 18.18], [8.158, 4.148, 16.976], [4.017, 9.922, 17.565], [0.073, 0.837, 16.615], [2.626, 6.212, 15.684], [6.329, 6.684, 15.912], [2.733, 3.343, 15.508], [8.445, 1.592, 19.782], [3.109, 3.262, 19.617], [10.423, 7.587, 15.716], [9.912, 7.693, 13.984], [9.837, 3.054, 19.502], [6.15, 5.14, 17.056], [0.129, 4.599, 15.709], [8.044, 7.746, 14.336], [9.843, 6.102, 13.373], [0.916, 2.334, 17.506], [3.039, 9.576, 12.159]]}, "run_times": ["melt and quench of 2 cells with the learned potential PET-MAD, 64 runs (175 atoms): 2,221 to 6,387 s each on 4 vCPUs (AMD EPYC, Intel Xeon).", "r²SCAN relaxation, 128 runs (175 atoms): 112 to 1,471 s each on 16 vCPUs (AMD EPYC, Intel Xeon).", "HSE06 single point, 4 runs (175 atoms): 628 to 1,194 s each on 16 vCPUs (AMD EPYC, Intel Xeon)."]}